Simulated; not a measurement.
{"formula": "Ac3Al2RhO9", "space_group": "P-3m1", "property": "band gap", "method": {"name": "HSE06, without phonons or spin–orbit coupling, but for the values that name the coupling", "program": "dft", "known_error": "In our tests on 13 compounds of Ru, Rh or Os without moments, to which it gave under 2.3 eV, HSE06's gap was always wider than the measured one, by 0.35 eV on average."}, "notes": ["If this gap lies between the filled and the empty d levels of Rh, excitations within that shell can absorb light far below it.", "HSE06's band edges were sought on its k-mesh, at points where the ground state's bands lie at or near their edges, and where its own levels pointed to a narrower gap. So a place that symmetry doesn't fix is usually taken from those bands, and is only rough.", "The change that spin–orbit coupling makes to the gap is from HSE06 made self-consistent with it.", "Coordinates of k are in the reciprocal axes of the conventional cell."], "structure": {"cell": {"a": 5.517, "c": 6.782}, "sites": [["Al", "2d", "1/3", "2/3", 0.3425], ["Rh", "1a", 0, 0, 0], ["Ac", "1b", 0, 0, 0.5], ["Ac", "2d", "1/3", "2/3", 0.8371], ["O", "3f", 0.5, 0, 0.5], ["O", "6i", 0.1723, 0.8277, 0.1756]], "relaxed_in": "r²SCAN", "starting_structure": "a calculated one from the Alexandria database"}, "values": {"band_gap_eV": 3.67, "gap_type": "indirect, but nearly direct", "valence_top_at": "near k = (0.22, 0.22, 0.5)", "conduction_bottom_at": "L", "least_direct_gap_eV": 3.7, "least_direct_gap_at": "L", "band_gap_with_spin_orbit_eV": 3.66, "gap_type_with_spin_orbit": "direct, or nearly so", "least_direct_gap_with_spin_orbit_eV": 3.66}, "ground_state": {"method": "r²SCAN", "program": "dft", "energy_above_hull_meV_per_atom": 3, "band_gap_eV": 2.17, "band_gap_with_spin_orbit_eV": 2.15, "magnetic_order": "none"}, "run_times": {"this_property": ["HSE06 single point with band energies, 2 runs (15 atoms): 12 s (18 k-points, bands at 2 k-points) and 27 s (4×4×4 k-mesh, bands at 3 k-points) on 16 vCPUs (AMD EPYC).", "HSE06+SOC single point with band energies (15 atoms, 18 k-points, bands at 2 k-points): 6.5 min on 32 vCPUs (Intel Xeon).", "Together these used 3.6 vCPU-hours."]}}